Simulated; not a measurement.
{"formula": "Cs4CrS4", "space_group": "P4_2/nmc", "property": "refractive index and optical absorption", "method": {"name": "r²SCAN+rVV10 by independent particles, moved to HSE06's gap, without excitons, local fields, phonons or spin–orbit coupling", "program": "dft", "known_error": "We have no test on magnets, and in our tests on 54 other crystals with direct gaps over 1.2 eV, it missed the refractive index measured below the gap by 3% on average."}, "notes": ["In a magnet one shift for all transitions is crude, and those within an ion's own shell, which colour many such crystals, are missing.", "HSE06 can open a false gap in a magnetic chalcogenide, pnictide or intermetallic compound of V, Cr, Fe, Co or Ni that is really a metal, or make a real gap far too wide: in one of our tests three times the measured one.", "The onsets share the error of HSE06's gap. In our tests on 44 magnetic insulators of 3d metals, HSE06 missed the measured gap, mostly an edge of absorption, by 0.7 eV on average, and was usually too wide.", "The remaining notes are on the crystal's structure and ground state.", "Without a U, the gap in r²SCAN+rVV10 of a compound with moments on an open d shell can be several times too narrow.", "r²SCAN+rVV10 can choose the wrong magnetic order, or give one to a crystal that really has none."], "caution": "The crystal's structure or ground state is in some doubt; see the notes after the results.", "structure": {"origin_choice": 2, "cell": {"a": 9.44, "c": 7.169}, "sites": [["Cs", "8g", 0.25, 0.0335, 0.6062], ["Cr", "2a", 0.75, 0.25, 0.75], ["S", "8g", 0.25, 0.5566, 0.08]], "relaxed_in": "r²SCAN+rVV10", "starting_structure": "a calculated one from the Alexandria database"}, "values": {"refractive_index_at_long_wavelengths": 1.98, "electronic_permittivity": 3.93, "refractive_index_at_589_nm": 2.12, "refractive_index_at_589_nm_by_polarisation": {"across c": 2.14, "along c": 2.09}, "birefringence_at_long_wavelengths": 0.022, "birefringence_at_589_nm": 0.046, "abbe_number": null, "onset_of_direct_absorption_at_1_per_μm_eV": 2.58, "onset_above_band_gap_eV": 0.11, "onset_of_direct_absorption_at_10_per_μm_eV": 2.59, "direct_absorption_at_589_nm_per_μm": 0, "efficiency_of_an_ideal_solar_cell_0.5_μm_thick_by_direct_absorption_percent": 7.3}, "ground_state": {"method": "r²SCAN+rVV10", "program": "dft", "energy_above_hull_meV_per_atom": 0, "magnetic_order": "antiferromagnetic", "kind_of_order_is_decided_in_this_method": false}, "notes_on_the_results": {"notes": ["Every transition is moved up by 1.13 eV, which makes the least direct gap 2.58 eV, as in HSE06. The band gap in HSE06 is 2.47 eV, and without phonons nothing is absorbed between the two.", "The transition across r²SCAN+rVV10's least direct gap, at X, is weak: its Kane energy 2|p|²/m is 0.11 eV, as a mean over polarisations (0.17 across c and 0.00 along c). The first transition at that point whose mean Kane energy is 1 eV or more lies 2.04 eV higher. But absorption is strong just above that gap, so the transition across the least direct gap doesn't describe the edge.", "Some polarisation reaches 1 per μm at 2.58 eV, and at 2.75 eV all of them do, a spread of 0.17 eV. By axis, it is first reached at 2.58 eV across c and 2.75 eV along c.", "Up to 10 eV, the mean ε₂, smoothed by 0.1 eV, has 6 peaks, of which the lowest in energy and the most prominent are 1.5 at 2.7 eV, 4.5 at 4.6 eV, 6.6 at 5.9 eV and 4.9 at 6.7 eV.", "The mean index rises by 0.4612 from 656 to 486 nm, for an Abbe number of 2.4, which doesn't count, since the crystal absorbs at or near those wavelengths.", "Sunlight (AM1.5G) offers 6.5 mA/cm² above the band gap of 2.47 eV, of which a film 500 nm thick on a mirror, with no reflection at its front, absorbs 3.7 by direct transitions. With only the radiative loss of a perfect absorber with that gap, a film's efficiency would be 7.3%.", "The remaining notes are on the crystal's structure and ground state.", "The magnetic order is undecided, since the lowest states are too close to rank with confidence. The spins lie 7.2 Å or more apart and hardly couple, so they would be paramagnetic at all but the lowest temperatures.", "The gap depends on the order: in r²SCAN+rVV10 and on the same k-points, another state, with a net moment of 2.0 μB per formula unit, has a gap that is 0.12 eV narrower."]}, "run_times": {"this_property": ["HSE06 single point with band energies (18 atoms, 3×3×3 k-mesh, bands at 5 k-points, spin-polarised): 42 s on 16 vCPUs (AMD EPYC).", "r²SCAN+rVV10 single point with independent-particle optics (18 atoms, 72 k-points, 36-point k-mesh for the optics, 193 bands, k·p interpolation between the k-points, spin-polarised): 80 s on 16 vCPUs (Intel Xeon).", "r²SCAN+rVV10 single point with independent-particle optics (18 atoms, 72 k-points, 1 k-point for the optics, 41 empty bands, spin-polarised): 60 s on 16 vCPUs (Intel Xeon).", "Together these used 49 vCPU-minutes."]}}